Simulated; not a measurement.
{"formula": "AgZrSnS4", "space_group": "Imma", "property": "optical response and colour of a metal", "method": {"name": "r²SCAN", "program": "dft", "known_error": "In our tests on 21 metals, its reflectance near 633 nm missed the measured one by 4 percentage points in the median, but by 19 to 28 in copper, TiN and AuAl₂, and in an earlier test by 38 in VN."}, "notes": ["The spectrum is that of independent particles, without local fields or spin–orbit coupling. The free electrons' damping isn't calculated, but taken as 0.1 eV. The transitions between bands are smeared by 0.1 eV, and their lifetimes, which would smooth peaks and dips, are left out.", "A reflectance is a flat surface's at normal incidence, and the colour is that of its mirror reflection in daylight. They and ε are means over polarisations. The film is free-standing and has that mean ε, and the sunlight is AM1.5G. The sphere is far smaller than the wavelength, and a value for a range is a mean over photon energy. The dip is the lowest clear local minimum from 390 to 750 nm, and its place is only rough.", "The lowest plasmon is taken as the first energy at which ε₁ rises through zero with an ε₂ under 2, or under 5 if that zero is sharp. The strongest peak of energy loss can lie far higher."], "structure": {"cell": {"a": 7.548, "b": 7.692, "c": 11.103}, "sites": [["Ag", "4e", 0, 0.25, 0.6284], ["Zr", "4c", 0.25, 0.25, 0.25], ["Sn", "4a", 0, 0, 0], ["S", "8h", 0, 0.0186, 0.2399], ["S", "8i", 0.2441, 0.25, 0.0194]], "relaxed_in": "r²SCAN", "starting_structure": "a calculated one from the Alexandria database"}, "values": {"unscreened_plasma_energy_of_free_electrons_eV": 2.42, "least_unscreened_plasma_energy_over_polarisations_eV": 1.77, "polarisation_of_plasmon_and_onset": "along c", "lowest_plasmon_eV": 0.94, "interband_onset_eV": null, "width_of_clear_window_above_plasmon_eV": 0.24, "reflectance_percent": {"450 nm": 30, "550 nm": 25, "633 nm": 28, "650 nm": 30}, "permittivity_at_633_nm": {"ε1": 5.1, "ε2": 4.9}, "dip_in_reflectance": {"wavelength_nm": 580, "reflectance_percent": 24}, "interband_ε2": {"0.5 eV": 1.1, "0.75 eV": 0.36, "1 eV": 0.19, "1.25 eV": 1.3, "1.5 eV": 4.8, "2 eV": 4.4, "3 eV": 6.7, "5 eV": 8.4}, "colour_CIELAB": {"L*": 58, "a*": 2, "b*": -7, "C*": 7}, "sunlight_absorbed_by_an_opaque_piece_percent": 70, "daylight_through_a_10_nm_film_percent": 61, "width_of_hyperbolic_range_eV": 0.16, "absorption_of_a_small_sphere_in_water_um2_per_um3": {"400 to 700 nm": 11, "700 to 1350 nm": 3.1}, "mean_interband_ε2_from_800_to_2500_nm": 1.3}, "ground_state": {"method": "r²SCAN", "program": "dft", "energy_above_hull_meV_per_atom": 15, "magnetic_order": "none"}, "notes_on_the_results": {"notes": ["The free electrons' plasma energy is 2.42 eV (1.8 along a, 2.2 along b and 3.1 along c). The plasmon is given for light polarised along c, where the crystal conducts best. With the transitions between bands, the lowest plasmon lies at 0.94 eV, where that polarisation's ε₁ rises through zero and ε₂, with the free electrons' part, is 1.2. By axis, the lowest plasmons are: 0.69 eV along a, 0.75 eV along b and 0.94 eV along c.", "Up to 8 eV, the mean ε₂ of the transitions between bands has local peaks of 9.0 at 1.7 eV, 6.9 at 2.8 eV and 9.5 at 6.0 eV. For light polarised along c, the ε₂ of the transitions between bands is already over 1 at 0.3 eV, the lowest energy that is looked at, so no onset is given. But it falls under 1 higher up. Counting only energies below 5 eV, it stays there longest from 0.45 eV, and that stretch ends at 1.17 eV. It stays under 1 from the plasmon up to 1.17 eV, which is a clear window of 0.24 eV.", "At 633 nm, depending on the polarisation, it reflects 25% along a, 28% along b and 29% along c, a contrast of 4 points.", "Between 0.5 and 5 eV, a small sphere of it in water absorbs with its most prominent peak at 0.84 eV, where its cross-section for each volume is 18 μm² per μm³ and ε is −3.2 + 1.7i for the polarisation that absorbs most. By 5 eV that cross-section has risen further, to 25. The sphere's plasmon needs ε₁ near −3.5 and a small ε₂.", "From 0.73 eV to 0.89 eV the crystal is hyperbolic: ε₁ is negative for one polarisation and positive for another, and in both larger in size than ε₂. The loss matters least at 0.78 eV, where ε is 2.5 + 0.90i along a, 0.85 + 1.5i along b and −5.7 + 2.2i along c. Its lower end is set by the positive ε₁, and just beyond it ε is 0.99 + 1.2i along a. Its upper end is set by the negative ε₁, and just beyond it ε is −1.1 + 1.4i along c."]}, "run_times": {"this_property": ["r²SCAN single point with independent-particle optics (14 atoms, 200 k-points, 100-point k-mesh for the optics, 171 bands, k·p interpolation between the k-points): 91 s on 4 vCPUs (AMD EPYC)."]}}